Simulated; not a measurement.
{"material": "amorphous MgO on InAs", "family": "amorphous insulators on silicon, germanium and other cubic channels", "design": {"channel": "InAs", "host": "Mg", "guest": null, "share": 0.5, "nitrogen": 0}, "what": "one periodic stack of amorphous MgO and InAs(001), with two interfaces", "formula": "In48Mg98As40O110", "method": "A stack is periodic, with two abrupt interfaces on InAs(001), and has no native oxide, interlayer, hydrogen or fixed charge. Both of the channel's faces end in In. The insulator has just enough extra anions to take the electrons of the faces' cut bonds. The insulator was melted and quenched between the faces by the learned potential PET-MAD, with every mass set to 25 u, under restraints that keep the channel whole, its back bonds free of anions, the anions apart and the film unpolarised. Then r²SCAN relaxed it for up to about eight steps at one k-point, with the channel's inner planes held, and lined up the two sides by the potentials at their atoms. The insulator's edges are medians over 6 cells of the glass alone, which PET-MAD quenched and r²SCAN relaxed. They are from PBE0 with 1/ε∞ of exact exchange, in one snapshot of PET-MAD's zero-point and 300 K vibrations. The channel's edges are HSE06's at r²SCAN's lattice, with the valence edge raised as spin–orbit coupling raises r²SCAN's. The code is our DFT code, but for the channel's lattice and spin–orbit shift and the glass's ε∞, which are VASP's.", "check_against_measurements": {"summary": "This method failed its check, against internal photoemission from one group on 12 channels and photoemission from seven groups on silicon. Between channels, a change in the insulator's conduction edge over the channel's valence edge was 0.68 eV off (root mean square), where 0.5 was allowed and predicting no change gives 0.70. A change of insulator was 0.69 eV off for electrons, against 0.64, and 0.87 for holes, against 0.92. Without silica, both were about twice as far off as predicting no change. Against internal photoemission, the conduction edges of insulators other than silica lay 0.5 eV too low on silicon, on average, and 0.5 eV too high on germanium. Barriers for holes were 0.7 eV too high on average, and Al₂O₃'s and HfO₂'s on silicon 0.9 to 2.3 eV too high. Nine of the alloy channels weren't compared, SiGe among them. The channel's gap, which the barrier for electrons subtracts, is unchecked, as are the density, the permittivity and the bonds.", "properties": {}}, "caveats": ["The potential feels no long-range field, and it sets where the ions near the interface end up, and so the interface's dipole. Melting eight pairs again in r²SCAN moved their mean barriers by up to 0.7 eV, and the standard errors leave that out.", "A stack has a gap if r²SCAN gives it over 0.3 eV at its one k-point. The others are averaged in, and the mean is unsound if they are the majority.", "By our own rule, a cell is partly crystallised if its cations' strongest Bragg peak is over half a perfect crystal's. Glassy ones have 0.15 to 0.4 of it, and some lie between.", "The hybrid's gaps of these glasses can miss those of real films by about 2 eV either way. Silica's is 9.9 eV against a measured 8.9 (Afanas'ev and Stesmans, 2000)."], "this_stack": {"electron_barrier_ev": 3.109, "hole_barrier_ev": 2.315, "r2scan_gap_at_one_k_point_ev": 1.2}, "mean_of_all_stacks": {"electron_barrier_ev": 2.989, "hole_barrier_ev": 2.435, "percent_with_a_gap": 100.0}, "partly_crystallised": false, "strongest_bragg_peak_of_the_cations": 0.386, "mean_atom_of_the_channel_faces": {"bonds_to_insulator_anions": 2.062, "bonds_to_insulator_cations": 0.625, "bonds_along_the_face": 0.0, "share_with_under_four_bonds": 0.0}, "largest_force_left_ev_angstrom": 0.088, "quench_ps": 14.1, "structure_from_learned_potential": {"lattice_angstrom": [[12.219, 0.0, 0.0], [0.0, 12.219, 0.0], [0.0, 0.0, 34.329]], "sites_fractional": [["In", 0.9819, 0.9894, 0.447], ["In", 0.2557, 0.2606, 0.4358], ["In", 0.0073, 0.4963, 0.4536], ["In", 0.2565, 0.7873, 0.4385], ["In", 0.4997, 0.9986, 0.4519], ["In", 0.7236, 0.2701, 0.4504], ["In", 0.4424, 0.48, 0.443], ["In", 0.7647, 0.7705, 0.4483], ["As", 0.1214, 0.3876, 0.3999], ["As", 0.3792, 0.1189, 0.4002], ["As", 0.11, 0.8841, 0.3963], ["As", 0.3622, 0.6351, 0.3984], ["As", 0.6103, 0.3894, 0.4002], ["As", 0.8682, 0.1413, 0.4077], ["As", 0.6226, 0.8755, 0.4008], ["As", 0.881, 0.6243, 0.4071], ["In", 0.9971, 0.2505, 0.3573], ["In", 0.2501, 0.0017, 0.3546], ["In", 0.9954, 0.7433, 0.3557], ["In", 0.2488, 0.5033, 0.3535], ["In", 0.5011, 0.2501, 0.3555], ["In", 0.7508, 0.0034, 0.3579], ["In", 0.5039, 0.752, 0.3551], ["In", 0.7521, 0.5048, 0.3575], ["As", 0.125, 0.125, 0.3114], ["As", 0.375, 0.375, 0.3114], ["As", 0.125, 0.625, 0.3114], ["As", 0.375, 0.875, 0.3114], ["As", 0.625, 0.125, 0.3114], ["As", 0.875, 0.375, 0.3114], ["As", 0.625, 0.625, 0.3114], ["As", 0.875, 0.875, 0.3114], ["In", 0.0, 0.0, 0.2669], ["In", 0.25, 0.25, 0.2669], ["In", 0.0, 0.5, 0.2669], ["In", 0.25, 0.75, 0.2669], ["In", 0.5, 0.0, 0.2669], ["In", 0.75, 0.25, 0.2669], ["In", 0.5, 0.5, 0.2669], ["In", 0.75, 0.75, 0.2669], ["As", 0.125, 0.375, 0.2225], ["As", 0.375, 0.125, 0.2225], ["As", 0.125, 0.875, 0.2225], ["As", 0.375, 0.625, 0.2225], ["As", 0.625, 0.375, 0.2225], ["As", 0.875, 0.125, 0.2225], ["As", 0.625, 0.875, 0.2225], ["As", 0.875, 0.625, 0.2225], ["In", 0.0, 0.25, 0.178], ["In", 0.25, 0.0, 0.178], ["In", 0.0, 0.75, 0.178], ["In", 0.25, 0.5, 0.178], ["In", 0.5, 0.25, 0.178], ["In", 0.75, 0.0, 0.178], ["In", 0.5, 0.75, 0.178], ["In", 0.75, 0.5, 0.178], ["As", 0.125, 0.125, 0.1335], ["As", 0.375, 0.375, 0.1335], ["As", 0.125, 0.625, 0.1335], ["As", 0.375, 0.875, 0.1335], ["As", 0.625, 0.125, 0.1335], ["As", 0.875, 0.375, 0.1335], ["As", 0.625, 0.625, 0.1335], ["As", 0.875, 0.875, 0.1335], ["In", 0.0073, 0.9935, 0.0874], ["In", 0.2459, 0.2528, 0.0934], ["In", 0.0021, 0.4992, 0.0886], ["In", 0.2518, 0.7501, 0.0836], ["In", 0.5075, 0.9878, 0.0901], ["In", 0.7563, 0.2511, 0.0899], ["In", 0.4935, 0.51, 0.0911], ["In", 0.7518, 0.7513, 0.0873], ["As", 0.153, 0.3899, 0.0471], ["As", 0.3593, 0.1091, 0.0541], ["As", 0.1322, 0.8813, 0.0337], ["As", 0.3911, 0.6214, 0.0351], ["As", 0.6346, 0.397, 0.0525], ["As", 0.8929, 0.1355, 0.0468], ["As", 0.6324, 0.8806, 0.0388], ["As", 0.8835, 0.6297, 0.0414], ["In", 0.0351, 0.2566, 0.0071], ["In", 0.2401, 0.0465, 0.993], ["In", 0.0084, 0.7452, 0.9908], ["In", 0.3242, 0.4409, 0.9967], ["In", 0.507, 0.2377, 0.0306], ["In", 0.7401, 0.0466, 0.0039], ["In", 0.5264, 0.7445, 0.9897], ["In", 0.7277, 0.5368, 0.0001], ["O", 0.5884, 0.4389, 0.7797], ["Mg", 0.5532, 0.2828, 0.7856], ["Mg", 0.5722, 0.1687, 0.6854], ["O", 0.5779, 0.7258, 0.8713], ["Mg", 0.2725, 0.7763, 0.8327], ["Mg", 0.4524, 0.8049, 0.5977], ["O", 0.2272, 0.4195, 0.9495], ["O", 0.8345, 0.2528, 0.9023], ["O", 0.3855, 0.3146, 0.7778], ["O", 0.9592, 0.1476, 0.5393], ["O", 0.6442, 0.3595, 0.495], ["O", 0.5865, 0.674, 0.7825], ["O", 0.1737, 0.2132, 0.4885], ["Mg", 0.8712, 0.5877, 0.6202], ["O", 0.5987, 0.8962, 0.4906], ["Mg", 0.0953, 0.8381, 0.7958], ["O", 0.1036, 0.9859, 0.4885], ["O", 0.3769, 0.4138, 0.6348], ["O", 0.6461, 0.3602, 0.6606], ["O", 0.0862, 0.2674, 0.8852], ["O", 0.7454, 0.2841, 0.5787], ["O", 0.5094, 0.96, 0.576], ["Mg", 0.6338, 0.9025, 0.5482], ["Mg", 0.8561, 0.3847, 0.9306], ["O", 0.8018, 0.6616, 0.8783], ["O", 0.7727, 0.5076, 0.7287], ["O", 0.3572, 0.059, 0.9505], ["O", 0.3481, 0.5854, 0.7686], ["Mg", 0.9218, 0.4445, 0.7119], ["O", 0.4478, 0.6455, 0.6095], ["Mg", 0.4223, 0.2025, 0.9357], ["Mg", 0.8978, 0.2585, 0.574], ["O", 0.3912, 0.785, 0.719], ["O", 0.8941, 0.4645, 0.6561], ["O", 0.6378, 0.1804, 0.9979], ["Mg", 0.103, 0.14, 0.8525], ["Mg", 0.7955, 0.2594, 0.8462], ["Mg", 0.5006, 0.4025, 0.6727], ["Mg", 0.2755, 0.8128, 0.6713], ["O", 0.3352, 0.2814, 0.8983], ["Mg", 0.1521, 0.6633, 0.898], ["Mg", 0.6723, 0.8039, 0.7742], ["Mg", 0.3857, 0.054, 0.5631], ["Mg", 0.1309, 0.5447, 0.6822], ["Mg", 0.1838, 0.1109, 0.7771], ["Mg", 0.2383, 0.3608, 0.7605], ["O", 0.6525, 0.6537, 0.9593], ["Mg", 0.1121, 0.8455, 0.5228], ["Mg", 0.7339, 0.7839, 0.6334], ["Mg", 0.7492, 0.2594, 0.6376], ["Mg", 0.7176, 0.0111, 0.4861], ["O", 0.937, 0.7314, 0.6215], ["Mg", 0.8705, 0.0117, 0.5588], ["O", 0.1948, 0.9139, 0.8383], ["Mg", 0.5577, 0.987, 0.6278], ["Mg", 0.4359, 0.7192, 0.7705], ["O", 0.9801, 0.8985, 0.5481], ["O", 0.8465, 0.0468, 0.7489], ["O", 0.7236, 0.0376, 0.5416], ["Mg", 0.1961, 0.2694, 0.9264], ["O", 0.072, 0.5543, 0.5061], ["Mg", 0.3019, 0.2676, 0.5172], ["O", 0.2472, 0.6522, 0.6668], ["O", 0.4453, 0.3187, 0.9795], ["Mg", 0.139, 0.57, 0.766], ["Mg", 0.0294, 0.2678, 0.5097], ["Mg", 0.1887, 0.6359, 0.5328], ["Mg", 0.9451, 0.2785, 0.7846], ["O", 0.7175, 0.6222, 0.6405], ["O", 0.1101, 0.522, 0.6246], ["O", 0.8942, 0.7951, 0.9501], ["Mg", 0.0753, 0.4741, 0.9348], ["Mg", 0.3509, 0.5934, 0.7099], ["Mg", 0.7147, 0.6479, 0.5547], ["O", 0.4957, 0.0244, 0.6774], ["Mg", 0.9514, 0.4874, 0.5354], ["O", 0.7922, 0.8821, 0.881], ["O", 0.0323, 0.1496, 0.8001], ["Mg", 0.3222, 0.4475, 0.9006], ["O", 0.4587, 0.9918, 0.8689], ["Mg", 0.5584, 0.6469, 0.6482], ["O", 0.5696, 0.1571, 0.7502], ["O", 0.1501, 0.7561, 0.5717], ["Mg", 0.8888, 0.9385, 0.9226], ["O", 0.1621, 0.5057, 0.8817], ["Mg", 0.4316, 0.4651, 0.7897], ["Mg", 0.2577, 0.041, 0.4902], ["O", 0.6972, 0.6734, 0.4937], ["O", 0.9269, 0.3804, 0.4889], ["O", 0.2514, 0.9599, 0.5437], ["Mg", 0.6134, 0.558, 0.7425], ["O", 0.1081, 0.8543, 0.6532], ["O", 0.2873, 0.5433, 0.5621], ["Mg", 0.7085, 0.7633, 0.9059], ["Mg", 0.8987, 0.1583, 0.7076], ["O", 0.1191, 0.9558, 0.7575], ["O", 0.2605, 0.3022, 0.5684], ["Mg", 0.5236, 0.8579, 0.8425], ["Mg", 0.632, 0.5223, 0.4956], ["O", 0.0172, 0.568, 0.7282], ["Mg", 0.7858, 0.9089, 0.7242], ["O", 0.1378, 0.165, 0.9688], ["O", 0.5764, 0.1966, 0.919], ["O", 0.3342, 0.8861, 0.6245], ["Mg", 0.0059, 0.111, 0.6306], ["Mg", 0.5553, 0.1302, 0.8658], ["O", 0.6731, 0.4745, 0.8646], ["Mg", 0.6639, 0.6207, 0.834], ["Mg", 0.2902, 0.3373, 0.6757], ["Mg", 0.3169, 0.5629, 0.6204], ["Mg", 0.648, 0.1541, 0.5708], ["O", 0.6172, 0.1328, 0.4688], ["O", 0.5225, 0.2609, 0.5574], ["O", 0.019, 0.3695, 0.5675], ["O", 0.6072, 0.5304, 0.5525], ["O", 0.9152, 0.2417, 0.6312], ["O", 0.3592, 0.1399, 0.6122], ["Mg", 0.6374, 0.3753, 0.5554], ["Mg", 0.8426, 0.5112, 0.8566], ["Mg", 0.4448, 0.6726, 0.9], ["O", 0.0083, 0.0391, 0.8946], ["O", 0.7126, 0.4268, 0.9533], ["O", 0.5136, 0.5571, 0.6958], ["O", 0.4327, 0.2642, 0.6921], ["O", 0.3541, 0.9126, 0.4677], ["O", 0.2695, 0.9656, 0.6962], ["Mg", 0.5419, 0.0043, 0.7681], ["O", 0.9874, 0.3359, 0.9576], ["O", 0.4764, 0.5126, 0.9118], ["Mg", 0.9039, 0.7655, 0.5665], ["Mg", 0.3165, 0.9151, 0.7465], ["O", 0.3875, 0.1281, 0.5095], ["O", 0.8044, 0.8906, 0.6693], ["O", 0.7385, 0.7987, 0.574], ["Mg", 0.2105, 0.1962, 0.6065], ["Mg", 0.0995, 0.6993, 0.622], ["O", 0.2204, 0.2158, 0.7354], ["O", 0.771, 0.2699, 0.7864], ["Mg", 0.865, 0.6322, 0.7545], ["O", 0.82, 0.7816, 0.7558], ["O", 0.0739, 0.6359, 0.9495], ["Mg", 0.7763, 0.0392, 0.6501], ["Mg", 0.5247, 0.4064, 0.8654], ["O", 0.9348, 0.5006, 0.9044], ["O", 0.7488, 0.16, 0.6909], ["O", 0.5734, 0.8185, 0.643], ["Mg", 0.4191, 0.9436, 0.9212], ["Mg", 0.0797, 0.0435, 0.5441], ["Mg", 0.4071, 0.2925, 0.5965], ["Mg", 0.977, 0.19, 0.9182], ["O", 0.3827, 0.3389, 0.4722], ["Mg", 0.3509, 0.0302, 0.6543], ["O", 0.1492, 0.2854, 0.6502], ["O", 0.4864, 0.5847, 0.4869], ["Mg", 0.7588, 0.9785, 0.8391], ["Mg", 0.3331, 0.0058, 0.8287], ["O", 0.028, 0.7555, 0.8793], ["Mg", 0.5458, 0.739, 0.493], ["Mg", 0.5174, 0.8709, 0.6941], ["O", 0.5155, 0.2611, 0.8396], ["Mg", 0.4494, 0.5945, 0.5531], ["O", 0.1637, 0.6947, 0.8008], ["Mg", 0.3504, 0.274, 0.8382], ["Mg", 0.0122, 0.3763, 0.6298], ["Mg", 0.7524, 0.4321, 0.7843], ["O", 0.9684, 0.2958, 0.7273], ["O", 0.2501, 0.1456, 0.829], ["O", 0.3967, 0.8385, 0.8055], ["Mg", 0.6111, 0.3019, 0.9607], ["O", 0.2367, 0.4572, 0.7127], ["O", 0.8394, 0.9148, 0.4684], ["Mg", 0.971, 0.0132, 0.7805], ["O", 0.6229, 0.902, 0.7335], ["O", 0.378, 0.0424, 0.7719], ["O", 0.9571, 0.8974, 0.8197], ["O", 0.8952, 0.0097, 0.6146], ["Mg", 0.5155, 0.2366, 0.4989], ["O", 0.8043, 0.0469, 0.9495], ["O", 0.9127, 0.3766, 0.8296], ["Mg", 0.727, 0.1549, 0.75], ["O", 0.8661, 0.5988, 0.5618], ["O", 0.4523, 0.7982, 0.9396], ["O", 0.6538, 0.1128, 0.6255], ["O", 0.8051, 0.5769, 0.8048], ["Mg", 0.7359, 0.4865, 0.6713], ["O", 0.1538, 0.4416, 0.8007], ["O", 0.6343, 0.9254, 0.8102], ["Mg", 0.8869, 0.776, 0.8493], ["Mg", 0.2476, 0.5481, 0.8335], ["Mg", 0.1907, 0.9074, 0.5991], ["Mg", 0.7291, 0.1407, 0.9133], ["Mg", 0.0601, 0.9097, 0.8678], ["Mg", 0.0642, 0.4014, 0.8519], ["Mg", 0.9486, 0.8776, 0.6424], ["O", 0.3003, 0.6799, 0.8752], ["Mg", 0.9334, 0.6639, 0.9153], ["O", 0.2193, 0.7519, 0.4956], ["Mg", 0.0995, 0.2279, 0.7004], ["Mg", 0.1735, 0.4337, 0.5766], ["Mg", 0.3887, 0.1863, 0.7407], ["O", 0.1277, 0.0648, 0.5986], ["O", 0.4596, 0.757, 0.5403], ["O", 0.0265, 0.0888, 0.6866], ["O", 0.3772, 0.4508, 0.8433], ["Mg", 0.1161, 0.9647, 0.699], ["Mg", 0.3385, 0.8393, 0.5204], ["O", 0.7142, 0.1184, 0.8564], ["Mg", 0.6359, 0.5334, 0.9176]]}, "structure_after_r2scan": {"lattice_angstrom": [[12.219, 0.0, 0.0], [0.0, 12.219, 0.0], [0.0, 0.0, 34.329]], "sites_fractional": [["In", 0.9781, 0.9822, 0.4481], ["In", 0.251, 0.2519, 0.436], ["In", 0.0057, 0.4886, 0.4538], ["In", 0.2517, 0.7793, 0.4389], ["In", 0.4965, 0.9864, 0.4518], ["In", 0.7152, 0.2584, 0.4498], ["In", 0.438, 0.4684, 0.4433], ["In", 0.7583, 0.7623, 0.4488], ["As", 0.1213, 0.3836, 0.3997], ["As", 0.377, 0.1124, 0.4003], ["As", 0.1072, 0.8797, 0.3966], ["As", 0.3614, 0.6286, 0.3992], ["As", 0.6076, 0.3842, 0.3999], ["As", 0.8667, 0.1364, 0.4081], ["As", 0.6215, 0.8695, 0.3998], ["As", 0.8796, 0.6194, 0.4073], ["In", 0.9952, 0.2479, 0.3579], ["In", 0.2466, 0.9978, 0.3551], ["In", 0.9924, 0.74, 0.356], ["In", 0.2472, 0.5012, 0.3537], ["In", 0.4971, 0.2459, 0.3559], ["In", 0.7496, 0.0012, 0.3588], ["In", 0.4998, 0.7475, 0.3555], ["In", 0.7498, 0.502, 0.3583], ["As", 0.125, 0.125, 0.3114], ["As", 0.375, 0.375, 0.3114], ["As", 0.125, 0.625, 0.3114], ["As", 0.375, 0.875, 0.3114], ["As", 0.625, 0.125, 0.3114], ["As", 0.875, 0.375, 0.3114], ["As", 0.625, 0.625, 0.3114], ["As", 0.875, 0.875, 0.3114], ["In", 0.0, 0.0, 0.2669], ["In", 0.25, 0.25, 0.2669], ["In", 0.0, 0.5, 0.2669], ["In", 0.25, 0.75, 0.2669], ["In", 0.5, 0.0, 0.2669], ["In", 0.75, 0.25, 0.2669], ["In", 0.5, 0.5, 0.2669], ["In", 0.75, 0.75, 0.2669], ["As", 0.125, 0.375, 0.2225], ["As", 0.375, 0.125, 0.2225], ["As", 0.125, 0.875, 0.2225], ["As", 0.375, 0.625, 0.2225], ["As", 0.625, 0.375, 0.2225], ["As", 0.875, 0.125, 0.2225], ["As", 0.625, 0.875, 0.2225], ["As", 0.875, 0.625, 0.2225], ["In", 0.0, 0.25, 0.178], ["In", 0.25, 0.0, 0.178], ["In", 0.0, 0.75, 0.178], ["In", 0.25, 0.5, 0.178], ["In", 0.5, 0.25, 0.178], ["In", 0.75, 0.0, 0.178], ["In", 0.5, 0.75, 0.178], ["In", 0.75, 0.5, 0.178], ["As", 0.125, 0.125, 0.1335], ["As", 0.375, 0.375, 0.1335], ["As", 0.125, 0.625, 0.1335], ["As", 0.375, 0.875, 0.1335], ["As", 0.625, 0.125, 0.1335], ["As", 0.875, 0.375, 0.1335], ["As", 0.625, 0.625, 0.1335], ["As", 0.875, 0.875, 0.1335], ["In", 0.0092, 0.9906, 0.0871], ["In", 0.2466, 0.2519, 0.0926], ["In", 0.0036, 0.4966, 0.0882], ["In", 0.2534, 0.7467, 0.0833], ["In", 0.51, 0.9844, 0.0894], ["In", 0.7581, 0.2489, 0.0894], ["In", 0.4937, 0.5095, 0.0903], ["In", 0.7541, 0.7481, 0.0864], ["As", 0.154, 0.3893, 0.0458], ["As", 0.3596, 0.1048, 0.0545], ["As", 0.1332, 0.8751, 0.0338], ["As", 0.3865, 0.6147, 0.034], ["As", 0.6346, 0.3942, 0.0524], ["As", 0.8937, 0.1315, 0.0465], ["As", 0.6318, 0.8738, 0.0378], ["As", 0.8824, 0.622, 0.0407], ["In", 0.0377, 0.2507, 0.0067], ["In", 0.2428, 0.0386, 0.9935], ["In", 0.0112, 0.7346, 0.9905], ["In", 0.3264, 0.4315, 0.994], ["In", 0.5073, 0.234, 0.0306], ["In", 0.7399, 0.0403, 0.0042], ["In", 0.5243, 0.7347, 0.9887], ["In", 0.7243, 0.5306, 0.999], ["O", 0.5844, 0.4256, 0.7791], ["Mg", 0.5492, 0.2695, 0.7854], ["Mg", 0.5676, 0.1537, 0.6856], ["O", 0.5713, 0.7114, 0.8702], ["Mg", 0.2665, 0.764, 0.8319], ["Mg", 0.4479, 0.7913, 0.598], ["O", 0.2238, 0.4076, 0.9489], ["O", 0.8291, 0.2422, 0.9022], ["O", 0.3815, 0.301, 0.7777], ["O", 0.9525, 0.1346, 0.5376], ["O", 0.6384, 0.3456, 0.4947], ["O", 0.5827, 0.6604, 0.7819], ["O", 0.1686, 0.2048, 0.4876], ["Mg", 0.8678, 0.5747, 0.6201], ["O", 0.5958, 0.8824, 0.4898], ["Mg", 0.0866, 0.8249, 0.7957], ["O", 0.1013, 0.9742, 0.4883], ["O", 0.3723, 0.4005, 0.6349], ["O", 0.6419, 0.3489, 0.6591], ["O", 0.0836, 0.2544, 0.885], ["O", 0.741, 0.2692, 0.5782], ["O", 0.5038, 0.947, 0.5755], ["Mg", 0.6285, 0.889, 0.548], ["Mg", 0.8523, 0.3734, 0.9309], ["O", 0.7956, 0.6494, 0.8788], ["O", 0.7688, 0.495, 0.7284], ["O", 0.357, 0.0469, 0.9502], ["O", 0.3434, 0.5719, 0.7687], ["Mg", 0.9172, 0.431, 0.7115], ["O", 0.4441, 0.6322, 0.6093], ["Mg", 0.4205, 0.1905, 0.9349], ["Mg", 0.8935, 0.2441, 0.5738], ["O", 0.3881, 0.7693, 0.7184], ["O", 0.8888, 0.4503, 0.6557], ["O", 0.6385, 0.1745, 0.9987], ["Mg", 0.1003, 0.1266, 0.8524], ["Mg", 0.7903, 0.2478, 0.8459], ["Mg", 0.4968, 0.3888, 0.6726], ["Mg", 0.2708, 0.7991, 0.6714], ["O", 0.333, 0.2699, 0.8978], ["Mg", 0.1458, 0.6504, 0.8965], ["Mg", 0.6693, 0.7902, 0.7741], ["Mg", 0.3796, 0.041, 0.5635], ["Mg", 0.1274, 0.5297, 0.6818], ["Mg", 0.1783, 0.0974, 0.7769], ["Mg", 0.2347, 0.347, 0.7601], ["O", 0.6503, 0.6459, 0.9583], ["Mg", 0.1098, 0.8337, 0.5231], ["Mg", 0.7297, 0.7708, 0.6331], ["Mg", 0.7456, 0.2463, 0.6376], ["Mg", 0.7122, 0.0009, 0.4861], ["O", 0.9324, 0.7187, 0.6214], ["Mg", 0.8644, 0.9979, 0.5585], ["O", 0.1885, 0.9012, 0.8379], ["Mg", 0.5518, 0.973, 0.6276], ["Mg", 0.4321, 0.705, 0.7702], ["O", 0.9744, 0.8858, 0.5464], ["O", 0.8416, 0.0339, 0.7487], ["O", 0.7174, 0.0246, 0.5412], ["Mg", 0.1941, 0.2571, 0.9258], ["O", 0.0684, 0.5456, 0.5061], ["Mg", 0.2971, 0.2552, 0.5173], ["O", 0.2424, 0.6387, 0.6664], ["O", 0.4455, 0.3076, 0.9785], ["Mg", 0.1353, 0.5565, 0.7654], ["Mg", 0.0249, 0.258, 0.5099], ["Mg", 0.1857, 0.6245, 0.5335], ["Mg", 0.9406, 0.266, 0.7847], ["O", 0.7133, 0.609, 0.6397], ["O", 0.1037, 0.5087, 0.624], ["O", 0.8953, 0.7849, 0.9513], ["Mg", 0.0719, 0.4627, 0.934], ["Mg", 0.347, 0.5811, 0.7099], ["Mg", 0.7113, 0.6342, 0.5551], ["O", 0.491, 0.0098, 0.6775], ["Mg", 0.9484, 0.4753, 0.5352], ["O", 0.7863, 0.8705, 0.8819], ["O", 0.0273, 0.1374, 0.8005], ["Mg", 0.3173, 0.4358, 0.8997], ["O", 0.4551, 0.9784, 0.868], ["Mg", 0.5544, 0.6336, 0.6481], ["O", 0.5659, 0.1436, 0.75], ["O", 0.1441, 0.7438, 0.5718], ["Mg", 0.8847, 0.9263, 0.9231], ["O", 0.1575, 0.4925, 0.8809], ["Mg", 0.4277, 0.4516, 0.7894], ["Mg", 0.2543, 0.0286, 0.4903], ["O", 0.6943, 0.6604, 0.4931], ["O", 0.9254, 0.3717, 0.4877], ["O", 0.2466, 0.9463, 0.5435], ["Mg", 0.6092, 0.5445, 0.742], ["O", 0.1034, 0.8415, 0.6532], ["O", 0.2837, 0.5298, 0.5621], ["Mg", 0.6993, 0.7514, 0.9047], ["Mg", 0.8946, 0.1443, 0.7077], ["O", 0.1109, 0.9434, 0.7579], ["O", 0.2559, 0.2884, 0.5686], ["Mg", 0.5183, 0.8439, 0.8414], ["Mg", 0.6293, 0.5086, 0.4954], ["O", 0.0133, 0.5542, 0.7275], ["Mg", 0.7824, 0.8951, 0.7242], ["O", 0.1418, 0.1577, 0.9702], ["O", 0.5745, 0.1819, 0.9186], ["O", 0.33, 0.8734, 0.6246], ["Mg", 0.0006, 0.0964, 0.6305], ["Mg", 0.5532, 0.116, 0.8648], ["O", 0.6678, 0.4611, 0.8647], ["Mg", 0.6581, 0.6062, 0.8332], ["Mg", 0.2868, 0.3231, 0.676], ["Mg", 0.3139, 0.5497, 0.6206], ["Mg", 0.6425, 0.1401, 0.5712], ["O", 0.6115, 0.1212, 0.4678], ["O", 0.5169, 0.2474, 0.5575], ["O", 0.0155, 0.3551, 0.5663], ["O", 0.604, 0.5167, 0.552], ["O", 0.9119, 0.2279, 0.6304], ["O", 0.3533, 0.1259, 0.6126], ["Mg", 0.6329, 0.3612, 0.5555], ["Mg", 0.8384, 0.4992, 0.8568], ["Mg", 0.4391, 0.6598, 0.8992], ["O", 0.0051, 0.0268, 0.8955], ["O", 0.7093, 0.418, 0.9532], ["O", 0.5097, 0.5435, 0.6954], ["O", 0.4295, 0.2502, 0.692], ["O", 0.3509, 0.9021, 0.4673], ["O", 0.2643, 0.9502, 0.6969], ["Mg", 0.5395, 0.9909, 0.7678], ["O", 0.9851, 0.3231, 0.957], ["O", 0.4711, 0.5011, 0.9128], ["Mg", 0.901, 0.7524, 0.5664], ["Mg", 0.3149, 0.8996, 0.7468], ["O", 0.382, 0.1158, 0.5093], ["O", 0.7996, 0.8769, 0.6693], ["O", 0.7348, 0.7859, 0.5734], ["Mg", 0.205, 0.1827, 0.6068], ["Mg", 0.0949, 0.6865, 0.6224], ["O", 0.2161, 0.202, 0.7351], ["O", 0.767, 0.2574, 0.7863], ["Mg", 0.8618, 0.619, 0.7547], ["O", 0.8176, 0.7686, 0.7562], ["O", 0.0726, 0.6246, 0.9491], ["Mg", 0.7716, 0.0255, 0.6502], ["Mg", 0.52, 0.3925, 0.8657], ["O", 0.9294, 0.4906, 0.9054], ["O", 0.7447, 0.1477, 0.6905], ["O", 0.5694, 0.8051, 0.6425], ["Mg", 0.4168, 0.9315, 0.9202], ["Mg", 0.073, 0.0312, 0.5437], ["Mg", 0.4021, 0.2785, 0.5971], ["Mg", 0.9719, 0.1794, 0.9173], ["O", 0.3784, 0.3269, 0.472], ["Mg", 0.3455, 0.017, 0.6553], ["O", 0.145, 0.2728, 0.6502], ["O", 0.4838, 0.5719, 0.4866], ["Mg", 0.7574, 0.9642, 0.8385], ["Mg", 0.3285, 0.9923, 0.828], ["O", 0.0212, 0.743, 0.8791], ["Mg", 0.5426, 0.7249, 0.4929], ["Mg", 0.5143, 0.8566, 0.694], ["O", 0.5122, 0.2479, 0.8396], ["Mg", 0.446, 0.581, 0.5534], ["O", 0.1573, 0.682, 0.8002], ["Mg", 0.3467, 0.2604, 0.8376], ["Mg", 0.0072, 0.3629, 0.6296], ["Mg", 0.7482, 0.4191, 0.7837], ["O", 0.9636, 0.2824, 0.7271], ["O", 0.2467, 0.1324, 0.8286], ["O", 0.3911, 0.8248, 0.8046], ["Mg", 0.6106, 0.2903, 0.9593], ["O", 0.2335, 0.444, 0.7124], ["O", 0.8338, 0.9078, 0.4667], ["Mg", 0.9652, 0.0014, 0.7807], ["O", 0.6195, 0.8878, 0.7333], ["O", 0.3757, 0.028, 0.7716], ["O", 0.949, 0.887, 0.8204], ["O", 0.89, 0.9954, 0.6141], ["Mg", 0.5101, 0.2232, 0.4991], ["O", 0.802, 0.0366, 0.9497], ["O", 0.9089, 0.3638, 0.8301], ["Mg", 0.7232, 0.1429, 0.7498], ["O", 0.8624, 0.5853, 0.5615], ["O", 0.4505, 0.7865, 0.9387], ["O", 0.6488, 0.0982, 0.6255], ["O", 0.8002, 0.5633, 0.8048], ["Mg", 0.7311, 0.474, 0.6709], ["O", 0.1508, 0.428, 0.8002], ["O", 0.6311, 0.9113, 0.8103], ["Mg", 0.8799, 0.7636, 0.8495], ["Mg", 0.2444, 0.5352, 0.8326], ["Mg", 0.1861, 0.8948, 0.5997], ["Mg", 0.727, 0.1267, 0.9124], ["Mg", 0.0542, 0.8974, 0.8677], ["Mg", 0.062, 0.3872, 0.8507], ["Mg", 0.9439, 0.864, 0.6428], ["O", 0.2947, 0.6676, 0.8744], ["Mg", 0.9277, 0.6532, 0.9159], ["O", 0.2179, 0.7403, 0.4957], ["Mg", 0.0948, 0.215, 0.7004], ["Mg", 0.17, 0.4203, 0.5774], ["Mg", 0.3847, 0.1722, 0.7408], ["O", 0.1217, 0.0521, 0.5979], ["O", 0.4576, 0.7437, 0.5401], ["O", 0.0225, 0.0753, 0.6864], ["O", 0.3739, 0.4385, 0.8432], ["Mg", 0.1107, 0.9503, 0.6996], ["Mg", 0.3375, 0.8281, 0.5204], ["O", 0.7124, 0.1045, 0.8558], ["Mg", 0.6318, 0.5233, 0.9169]]}, "definitions": "The barrier for holes is the channel's valence edge less the insulator's, and that for electrons is the insulator's conduction edge less the channel's. By our own rule, the glass's valence edge passes over one filled level for every 20 anions, which in oxides usually puts it 0.2 to 0.7 eV under the highest, and with nitrogen can put it further. Its conduction edge passes over up to as many empty levels that are spread over fewer than ten atoms.", "run_times": ["r²SCAN and HSE06 on the channel's crystal in our DFT code (8 atoms): 52 s on 16 vCPUs (AMD EPYC).", "melt, quench and vibrations of the glass with PET-MAD, 6 runs (132 atoms): 2,167 to 2,276 s each on 4 vCPUs (AMD EPYC).", "r²SCAN relaxation of the glass in our DFT code, 6 runs (132 atoms): 111 to 925 s each on 16 vCPUs (AMD EPYC, Intel Xeon).", "levels of the glass in our DFT code, once with HSE06 and twice with dielectric-dependent PBE0, 6 runs (132 atoms): 323 to 548 s each on 16 vCPUs (AMD EPYC).", "melt and quench of the insulator on the channel with PET-MAD, 10 runs (296 atoms): 781 to 3,601 s each on 16 vCPUs (AMD EPYC, Intel Xeon).", "r²SCAN relaxation of the stack in our DFT code, 10 runs (296 atoms): 312 to 749 s each on 16 vCPUs (AMD EPYC, Intel Xeon)."]}